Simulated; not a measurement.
{"formula": "MnCu7", "space_group": "Fm-3m", "property": "shifts of the vibrations at Γ with pressure", "method": {"name": "harmonic modes at Γ, from force constants by displacements in r²SCAN, in cells with 2% less and more volume, with the shape and atoms relaxed, in the same magnetic order", "program": "The DFT code, with our own scripts for the modes and their slopes", "known_error": "In our only test on a metal, Sb, the slope was nearly twice the measured one, while in 14 insulators without moments, half of 62 measured slopes, all under 10 cm⁻¹ per GPa, were met within 0.4."}, "notes": ["A Grüneisen parameter is −d ln ν/d ln V, and a slope is that times the frequency over the bulk modulus, both at zero pressure and 0 K.", "In our tests, two codes' Grüneisen parameters differed by up to 0.15 for lines above 170 cm⁻¹, and mostly by up to 0.4 for those from 90 to 150, and none under 90 was compared. For a line near 90 cm⁻¹ that pressure softens fast, they were −5.9 and −4.4.", "The magnetic order lowers the symmetry, and so splits some lines. Their means are given.", "The k-points can move a metal's low modes far: in our tests a denser mesh raised one by half in one metal, and made a large imaginary one real in another.", "The remaining notes are on the crystal's structure and ground state.", "r²SCAN can give a metal moments that are too large, or that the real one lacks, and can choose the wrong order."], "caution": "Some of these results are doubtful; see the notes after them.", "structure": {"cell": {"a": 7.248}, "sites": [["Mn", "4a", 0, 0, 0], ["Cu", "4b", 0.5, 0.5, 0.5], ["Cu", "24d", 0, 0.25, 0.25]], "relaxed_in": "r²SCAN", "starting_structure": "an ordered model of a disordered alloy, made by putting other elements into a structure from the Materials Project or the Crystallography Open Database and relaxing it with the learned potential PET-OMat"}, "values": {"highest_mode_slope_cm-1_per_GPa": 3.8, "highest_mode_gruneisen_parameter": 2.04, "least_gruneisen_parameter_of_modes_from_50_cm-1": 1.6, "modes": [{"frequency_cm-1": 104, "symmetry": "T1u", "allowed_in": "infrared", "gruneisen_parameter": 1.9, "slope_cm-1_per_GPa": 1.3, "kinetic_energy_and_motion": "Cu 74%, Mn 26%"}, {"frequency_cm-1": 106, "symmetry": "Eu", "allowed_in": "neither Raman nor infrared", "gruneisen_parameter": 1.7, "slope_cm-1_per_GPa": 1.2, "kinetic_energy_and_motion": "Cu 100%"}, {"frequency_cm-1": 121, "symmetry": "T2u", "allowed_in": "neither Raman nor infrared", "gruneisen_parameter": 1.6, "slope_cm-1_per_GPa": 1.3, "kinetic_energy_and_motion": "Cu 100%"}, {"frequency_cm-1": 172, "symmetry": "T1u", "allowed_in": "infrared", "gruneisen_parameter": 2.02, "slope_cm-1_per_GPa": 2.4, "kinetic_energy_and_motion": "Cu 84%, Mn 16%"}, {"frequency_cm-1": 179, "symmetry": "T2u", "allowed_in": "neither Raman nor infrared", "gruneisen_parameter": 1.8, "slope_cm-1_per_GPa": 2.2, "kinetic_energy_and_motion": "Cu 100%"}, {"frequency_cm-1": 234, "symmetry": "T1u", "allowed_in": "infrared", "gruneisen_parameter": 2.5, "slope_cm-1_per_GPa": 3.9, "kinetic_energy_and_motion": "Cu 100%"}, {"frequency_cm-1": 237, "symmetry": "A2u", "allowed_in": "neither Raman nor infrared", "gruneisen_parameter": 2.48, "slope_cm-1_per_GPa": 4.0, "kinetic_energy_and_motion": "Cu 100%"}, {"frequency_cm-1": 274, "symmetry": "T1u", "allowed_in": "infrared", "gruneisen_parameter": 2.04, "slope_cm-1_per_GPa": 3.8, "kinetic_energy_and_motion": "Cu 53%, Mn 47%"}], "bulk_modulus_GPa": 148}, "ground_state": {"method": "r²SCAN", "program": "dft", "energy_above_hull_meV_per_atom": 37, "magnetic_order": "antiferromagnetic"}, "notes_on_the_results": {"notes": ["If it's really a metal, free electrons largely hide the infrared lines.", "A separate calculation of its harmonic spectrum, by frozen waves, found no imaginary mode at its own wavevectors.", "The remaining notes are on the crystal's structure and ground state.", "In its magnetic order, a distortion strains the crystal by up to 0.5%, which is averaged out in the structure that is given."]}, "run_times": {"this_property": ["r²SCAN relaxation in a fixed cell, 7 runs (16 atoms, 490 k-points, spin-polarised, 1 step): 19 to 27 s each on 16 vCPUs (AMD EPYC), summing to 2.8 min.", "r²SCAN finite-difference Γ-point phonons with their ground state, 3 runs (16 atoms, 490 k-points, spin-polarised): 22 to 24 min each on 16 vCPUs (AMD EPYC), summing to 68 min.", "Together these used 19 vCPU-hours."]}}